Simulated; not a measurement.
{"formula": "LiMnInCl6", "space_group": "P4_2nm", "property": "refractive index and optical absorption", "method": {"name": "r²SCAN+U by independent particles, moved to HSE06's gap, without excitons, local fields, phonons or spin–orbit coupling", "program": "dft", "known_error": "We have no test on magnets, and in our tests on 54 other crystals with direct gaps over 1.2 eV, it missed the refractive index measured below the gap by 3% on average."}, "notes": ["In a magnet one shift for all transitions is crude, and those within an ion's own shell, which colour many such crystals, are missing.", "Spin–orbit coupling, which is left out, may change the gap and this spectrum.", "The onsets share the error of HSE06's gap. We have no test on such salts of divalent manganese, and in our tests on ten ionic halides without moments, to which it gave 4 to 6 eV, HSE06 was 1.1 to 2.6 eV narrower than the measured band gap.", "The remaining notes are on the crystal's structure and ground state.", "In our tests on five chlorides and bromides, the gap in r²SCAN with a U was up to 1.5 eV too narrow.", "r²SCAN+U can choose the wrong magnetic order, or give one to a crystal that really has none."], "caution": "Some of these results are doubtful; see the notes after them.", "structure": {"cell": {"a": 6.051, "c": 11.29}, "sites": [["Li", "2a", 0, 0, 0], ["Mn", "2a", 0, 0, 0.3312], ["In", "2a", 0, 0, 0.6675], ["Cl", "4c", 0.1951, 0.1951, 0.5001], ["Cl", "4c", 0.1995, 0.1995, 0.1664], ["Cl", "4c", 0.1974, 0.1974, 0.8328]], "relaxed_in": "r²SCAN+U (U = 1.7 eV on Mn)", "starting_structure": "a calculated one from the Alexandria database"}, "values": {"refractive_index_at_long_wavelengths": 1.83, "electronic_permittivity": 3.34, "refractive_index_at_589_nm": 1.87, "refractive_index_at_589_nm_by_polarisation": {"across c": 1.86, "along c": 1.88}, "birefringence_at_long_wavelengths": 0.026, "birefringence_at_589_nm": 0.025, "abbe_number": 31, "onset_of_direct_absorption_at_1_per_μm_eV": 4.2, "onset_above_band_gap_eV": 0.2, "onset_of_direct_absorption_at_10_per_μm_eV": 4.88, "direct_absorption_at_589_nm_per_μm": 0, "efficiency_of_an_ideal_solar_cell_0.5_μm_thick_by_direct_absorption_percent": 0.0}, "ground_state": {"method": "r²SCAN+U", "program": "dft", "energy_above_hull_meV_per_atom": 22, "magnetic_order": "antiferromagnetic"}, "notes_on_the_results": {"notes": ["Every transition is moved up by 0.73 eV, which makes the least direct gap 4.03 eV, as in HSE06. The band gap in HSE06 is 4.01 eV, and without phonons nothing is absorbed between the two.", "The transition across r²SCAN+U's least direct gap is weak: its Kane energy 2|p|²/m is 0.05 eV, as a mean over polarisations (0.07 across c and 0.00 along c). That is summed over the 2 transitions within about 0.03 eV of the lowest. The first transition at that point whose mean Kane energy is 1 eV or more lies 0.70 eV higher.", "Some polarisation reaches 1 per μm at 4.18 eV, and at 4.46 eV all of them do, a spread of 0.28 eV. By axis, it is first reached at 4.19 eV across c and 4.29 eV along c.", "Up to 11 eV, the mean ε₂, smoothed by 0.1 eV, has a peak of 4.0 at 9.3 eV.", "The order of its spins splits polarisations that the given structure makes alike, so the spread of the onsets is unsure, and the birefringence may owe something to that order."]}, "run_times": {"this_property": ["HSE06 single point with band energies (36 atoms, 12 k-points, bands at 9 k-points, spin-polarised): 4.7 min on 32 vCPUs (Intel Xeon).", "r²SCAN+U single point with independent-particle optics (36 atoms, 64 k-points, 319 bands, k·p interpolation between the k-points, spin-polarised): 4.7 min on 16 vCPUs (AMD EPYC).", "r²SCAN+U single point with independent-particle optics (36 atoms, 64 k-points, 1 k-point for the optics, 89 empty bands, spin-polarised): 3.9 min on 16 vCPUs (Intel Xeon).", "Together these used 4.8 vCPU-hours."]}}